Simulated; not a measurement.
{"formula": "IrZn3", "space_group": "I4/mmm", "property": "orbital make-up of the electronic states", "method": {"name": "r²SCAN, with Löwdin's projections of the states", "program": "our DFT code", "known_error": "In our tests on 61 crystals, our DFT code and VASP agreed within 0.05 eV on a centre and 1 point on a share nine times in ten, but another choice of orbitals often changes a share by 10 to 60% of itself, and typically moves a centre by 0.1 eV, or by 0.3 for an early metal's d and 0.7 for a metal's p."}, "notes": ["Our DFT code projects the states on free atoms' orbitals, made orthogonal by Löwdin's method, and our own script averages over energy, so counts and shares are approximate.", "A shell's centre is the mean energy of the middle 80% of its filled states, over all its element's atoms, and its marks are the means around their 10% and 90% points. Its count includes its share of the bonds, so a formally empty shell has one too.", "In our tests against measurement (in arXiv:1505.05245 and arXiv:2007.11150), r²SCAN put the d states of Zn and Cd 1.6 to 3.2 eV too high.", "Energies are from the Fermi level, and states are counted down to −12 eV, or −17 for Zn 3d. A shell may have gaps between its marks, so its centre is a mean and needn't be a level. Weight in a distant band can pull a mark far out, and the centre too.", "Densities of states are of both spins, and are converged to about 5%, except beside narrow peaks and in dips. Those at the Fermi level are averaged over about 0.1 eV, so beside a steep edge they take in its tail.", "These states are calculated without spin–orbit coupling, which would split Ir 5d."], "caution": "Some of these results are doubtful; see the notes after them.", "structure": {"cell": {"a": 3.785, "c": 15.154}, "sites": [["Ir", "4e", 0, 0, 0.1222], ["Zn", "4c", 0, 0.5, 0], ["Zn", "4d", 0, 0.5, 0.25], ["Zn", "4e", 0, 0, 0.3733]], "relaxed_in": "r²SCAN", "starting_structure": "a calculated one from the Alexandria database"}, "values": {"filled_shells": {"Ir 5d": {"electrons_per_atom": 8.7, "centre_eV": -2.78, "lower_mark_eV": -5.8, "upper_mark_eV": -1.1}, "Zn 3d": {"electrons_per_atom": 10.0, "centre_eV": -7.8, "lower_mark_eV": -8.5, "upper_mark_eV": -7.1}}, "states_at_the_fermi_level_per_eV_per_atom": 0.31, "mean_states_per_eV_per_atom_in_ranges_from_the_fermi_level": {"−1.5 to 0 eV": 0.38, "−0.3 to 0 eV": 0.29, "0 to 0.3 eV": 0.3, "0 to 1.5 eV": 0.29}, "shares_at_the_fermi_level_percent": {"Ir 5d": 39, "Zn 3d": 2, "the rest": 58}, "states_at_the_fermi_level_per_eV_per_atom_of_its_element": {"Ir 5d": 0.49, "Zn 3d": 0.01}}, "ground_state": {"method": "r²SCAN", "program": "our DFT code", "energy_above_hull_meV_per_atom": 10, "magnetic_order": "none"}, "notes_on_the_results": {"notes": ["Within 1.5 eV of the Fermi level the density of states, per eV and atom and averaged over about 0.1 eV, is highest (0.55) at −1.30 eV. Within 1.5 eV of the Fermi level it is lowest (0.26) at +0.35 eV.", "The rest of the states lies in shells that aren't named, such as most elements' outer s, or in no orbital, as between the atoms. At the Fermi level it is so large that the named shells are a poor description. Most metals' empty p shells aren't projected on, so their neighbours' counts and shares take in part of that weight."]}, "run_times": {"this_property": ["Our DFT code, r²SCAN single point with density of states (8 atoms, 10×10×10 k-mesh, 18×18×18 k-mesh for the density of states): 12 s on 16 vCPUs (AMD EPYC)."]}}